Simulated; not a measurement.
{"formula": "CsNi(CN)2Br", "space_group": "I4/mmm", "property": "relaxed structure and formation energy", "method": {"name": "r²SCAN", "program": "dft", "known_error": "On compounds other than oxides and halides in our tests, it missed measured formation enthalpies by 0.06 eV per atom and volumes by 1.6% on average. Its competing phases and elements may have used any of our builds. Put on one zero, their energies agreed within 0.13 meV per atom in nine of ten, but about one magnetic run in fifty ended in another state."}, "notes": ["A learned potential took the relaxation's first steps, and DFT finished it. No distortion of lower symmetry was looked for, except any that an order of spins or orbitals brings, so the crystal may be unstable against one.", "The hull is built from a list of measured and predicted phases of these elements, in the same method. Most of those were relaxed by a learned potential and then loosely by DFT, which in a few left the potential's cell as it was.", "In our tests the cohesive energies of 22 transition metals missed by 0.4 eV per atom on average, and a compound carries its elements' errors in proportion.", "A label such as Ni1 counts that element's sites, in the structure's order.", "Our list of phases has no other structure of this formula, so none was compared.", "Its gap is called direct or indirect in the zone of the magnetic cell, which is twice as large as the crystal's primitive cell and folds its bands.", "r²SCAN can choose the wrong magnetic order, or give one to a crystal that really has none."], "caution": "Some of these results are doubtful; see the notes after them.", "structure": {"cell": {"a": 7.124, "c": 11.552}, "sites": [["Cs", "4d", 0, 0.5, 0.25], ["Ni", "2a", 0, 0, 0], ["Ni", "2b", 0, 0, 0.5], ["C", "8h", 0.1827, 0.1827, 0], ["N", "8h", 0.2981, 0.2981, 0], ["Br", "4e", 0, 0, 0.2734]], "relaxed_in": "r²SCAN", "before_relaxation": {"source": "a calculated one from the Open Quantum Materials Database", "space_group": "I4/mmm", "cell": {"a": 7.116, "c": 11.445}, "sites": [["Cs", "4d", 0, 0.5, 0.25], ["Ni", "2a", 0, 0, 0], ["Ni", "2b", 0, 0, 0.5], ["C", "8h", 0.1834, 0.1834, 0], ["N", "8h", 0.3001, 0.3001, 0], ["Br", "4e", 0, 0, 0.2697]]}}, "values": {"formation_energy_eV_per_atom": -0.422, "energy_above_hull_meV_per_atom": 161, "cohesive_energy_eV_per_atom": 4.92, "band_gap_eV": 1.85, "gap_is_direct": false, "least_direct_gap_eV": 1.97, "density_g_per_cm3": 3.67, "volume_Å3_per_atom": 20.94, "magnetic_order": "antiferromagnetic", "kind_of_order_is_decided_in_this_method": true, "net_moment_μB_per_formula_unit": 0.0, "dimensions_of_bonding": 3, "is_polar": false, "nearest_neighbours_Å": {"C–N": 1.16, "Ni–C": 1.84, "Ni–N": 2.03, "Ni–Br": 2.62, "Cs–Br": 3.57}, "neighbours": {"Cs": "4 Br at 3.57 Å, 8 N at 3.86 Å and 8 C at 3.89 Å", "Ni1": "4 C at 1.84 Å and 2 Br at 3.16 Å [NiC₄ square]", "Ni2": "4 N at 2.03 Å and 2 Br at 2.62 Å [NiN₄Br₂ octahedron]", "C": "1 N at 1.16 Å, 1 Ni at 1.84 Å (N–C–Ni 180°) and 4 Cs at 3.89 Å", "N": "1 C at 1.16 Å, 1 Ni at 2.03 Å (C–N–Ni 180°) and 4 Cs at 3.86 Å", "Br": "2 Ni at 2.62 and 3.16 Å (180° apart) and 4 Cs at 3.57 Å"}, "lowest_mixture_of_other_formulas": [{"formula": "N2", "space_group": "Pa-3", "share_of_atoms": 0.286, "formation_energy_eV_per_atom": -0.016, "structure_is_from": "the Materials Project"}, {"formula": "CsBr", "space_group": "Pm-3m", "share_of_atoms": 0.286, "formation_energy_eV_per_atom": -2.027, "structure_is_from": "the Materials Project"}, {"formula": "C", "share_of_atoms": 0.286}, {"formula": "Ni", "share_of_atoms": 0.143}], "energy_above_that_mixture_meV_per_atom": 161}, "notes_on_the_results": {"notes": ["Through its 2 Br, Ni1 shares corners with 2 Ni (Ni–Br–Ni 180°). Through its 4 N and 2 Br, Ni2 shares corners with 2 Ni (Ni–Br–Ni 180°). That count leaves out Cs and C.", "The formation energy is relative to bcc Cs, ferromagnetic fcc Ni, graphite, N₂ molecules and solid Br₂.", "Without a U, the gap in r²SCAN of a compound with moments on an open d shell can be several times too narrow."]}, "run_times": {"relaxation_and_ground_state": ["r²SCAN single point, 7 runs: from 8 s (14 atoms, 32 k-points, light settings) to 29 s (28 atoms, 16 k-points, spin-polarised, light settings) on 4 vCPUs (AMD EPYC), summing to 2.1 min.", "r²SCAN single point, 2 runs (28 atoms, spin-polarised): 13 s (32 k-points, light settings) and 27 s (64 k-points) on 16 vCPUs (AMD EPYC).", "r²SCAN relaxation (14 atoms, 32 k-points, spin-polarised, 5 steps): 22 s on 4 vCPUs (AMD EPYC).", "r²SCAN single point with band energies, 2 runs (28 atoms, 64 k-points, spin-polarised): 42 s (bands at 54 k-points) and 43 s (bands at 56 k-points) on 16 vCPUs (AMD EPYC).", "Together these used 43 vCPU-minutes."]}}